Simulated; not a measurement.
{"formula": "FeCo5Pt6", "space_group": "Immm", "property": "magnetic ground state among collinear orders", "method": {"name": "r²SCAN", "program": "dft", "known_error": "On metals of V to Ni other than oxides and halides in our tests, it told rightly whether a magnet has a net moment or is an antiferromagnet in 82 of 96, made strong magnets' net moments 14% too large on average, and gave moments to 13 of 22 that have no magnetic order. Its competing phases and elements may have used any of our builds. Put on one zero, their energies agreed within 0.13 meV per atom in nine of ten, but about one magnetic run in fifty ended in another state."}, "notes": ["The moments are spins alone, and a site's is that within a sphere whose radius is about 0.4 of its atom's shortest bond.", "A label such as Co1 counts that element's sites, in the structure's order.", "The values with spin–orbit coupling rest on a further run, with no atom moved and the spins started along c. All the others leave it out.", "Moments that are too large can reverse the polarisation's sign, as they do in iron.", "r²SCAN puts the magnetic metals Cr, Fe and Co too low in energy beside many of their compounds, so one that has been made can seem unstable, most of all where that element is among its competing phases.", "In our tests r²SCAN made most magnetic metals' net moments too large, a few by over half. A weak moment can be several times too large, and even a large one may not be real."], "caution": "Some of these results are doubtful; see the notes after them.", "values": {"magnetic_order": "ferromagnetic", "kind_of_order_is_decided_in_this_method": true, "net_moment_μB_per_formula_unit": 15.76, "magnetisation_T": 1.14, "site_moments_μB": {"Fe": 3.37, "Co1": 2.2, "Co2": 2.21, "Co3": 2.16, "Pt1": 0.37, "Pt2": 0.39}, "spin_polarisation_at_fermi_level_percent": -60, "with_spin_orbit": {"sizes_of_spin_moments_μB": {"Fe": 3.37, "Co": 2.19, "Pt": 0.38}, "net_spin_moment_μB_per_formula_unit": 15.85}, "without_it_on_the_same_k_points": {"sizes_of_spin_moments_μB": {"Fe": 3.38, "Co": 2.2, "Pt": 0.39}, "net_spin_moment_μB_per_formula_unit": 15.89}, "list_of_orders": [{"order": "parallel spins", "energy_meV_per_magnetic_atom": 0}, {"order": "spins opposed in none of the Co2–Co3 pairs at 2.68 Å, none of the Co1–Co2 pairs at 2.68 Å and half of the Co1–Fe pairs at 3.73 Å", "energy_meV_per_magnetic_atom": 24}, {"order": "spins opposed in none of the Co2–Co3 pairs at 2.68 Å, none of the Co1–Co2 pairs at 2.68 Å and all of the Co1–Fe pairs at 3.73 Å", "energy_meV_per_magnetic_atom": 31}, {"order": "spins opposed in all of the Co2–Co3 pairs at 2.68 Å, none of the Co1–Co2 pairs at 2.68 Å and none of the Co1–Fe pairs at 3.73 Å", "energy_meV_per_magnetic_atom": 90}, {"order": "Co opposed to Fe (spins opposed in none of the Co2–Co3 pairs at 2.68 Å, none of the Co1–Co2 pairs at 2.68 Å and all of the Co1–Fe pairs at 3.73 Å)", "energy_meV_per_magnetic_atom": 92}]}, "structure": {"cell": {"a": 3.762, "b": 7.461, "c": 11.526}, "sites": [["Fe", "2a", 0, 0, 0], ["Co", "2d", 0.5, 0, 0.5], ["Co", "4i", 0, 0, 0.3344], ["Co", "4j", 0.5, 0, 0.1689], ["Pt", "4h", 0, 0.2497, 0.5], ["Pt", "8l", 0, 0.2497, 0.1667]], "relaxed_in": "r²SCAN", "starting_structure": "a calculated one from the Alexandria database"}, "ground_state": {"method": "r²SCAN", "program": "dft", "energy_above_hull_meV_per_atom": 11}, "notes_on_the_results": {"notes": ["By their coarse meshes of k-points, the list's energies can be several meV off.", "The polarisation is averaged over about 0.1 eV, and is negative since it favours the minority spin.", "This is the lowest state found from 31 collinear starts. The list's distances and energies, per Fe or Co atom, are from rougher runs with fewer k-points, on the structure relaxed from parallel spins. With the two compared states relaxed and with the full k-points, the best other state (spins opposed in none of the Co2–Co3 pairs at 2.68 Å, none of Co1–Co2 at 2.68 Å and all of Co1–Fe at 3.73 Å) lies 13.1 meV per Fe or Co atom higher. The list leaves out further states, from +65 up.", "The best other state, which lay at +31 meV per Fe or Co atom in the rougher runs, has relaxed into a structure that differs from the ground state's by a strain of up to 2.3% and shifts of up to 0.03 Å. A start with parallel spins that is relaxed from there reaches no clearly lower form."]}}